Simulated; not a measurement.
{"formula": "HfZr2C2", "space_group": "C2/c", "property": "relaxed structure and formation energy", "method": {"name": "r²SCAN", "program": "dft", "known_error": "On alloys and other crystals with few anions or none in our tests, it missed measured formation enthalpies by 0.05 eV per atom and volumes by 1.5% on average. Its competing phases and elements may have used any of our builds. Put on one zero, their energies agreed within 0.13 meV per atom in nine of ten, but about one magnetic run in fifty ended in another state."}, "notes": ["A learned potential took the relaxation's first steps, and DFT finished it. No distortion of lower symmetry was looked for, except any that an order of spins or orbitals brings, so the crystal may be unstable against one.", "The values with spin–orbit coupling rest on a further run, with no atom moved. All the others leave it out.", "The hull is built from a list of measured and predicted phases of these elements, in the same method. Most of those were relaxed by a learned potential and then loosely by DFT, which in a few left the potential's cell as it was.", "In our tests the cohesive energies of 22 transition metals missed by 0.4 eV per atom on average, and a compound carries its elements' errors in proportion.", "The states at the Fermi level are averaged over about 0.1 eV.", "A label such as Zr1 counts that element's sites, in the structure's order.", "The formation energy is relative to hcp Hf, ω-Zr (lower in r²SCAN than its usual form) and graphite.", "Our list of phases has no other structure of this formula, so none was compared."], "structure": {"cell": {"a": 5.723, "b": 9.979, "c": 5.721, "beta": 108.71}, "sites": [["Hf", "4e", 0, 0.0691, 0.25], ["Zr", "4e", 0, 0.4277, 0.25], ["Zr", "4e", 0, 0.749, 0.25], ["C", "8f", 0.2466, 0.0816, 0.0006]], "relaxed_in": "r²SCAN", "before_relaxation": {"source": "a calculated one from the Alexandria database", "space_group": "C2/c", "cell": {"a": 5.743, "b": 10.002, "c": 5.735, "beta": 108.72}, "sites": [["Hf", "4e", 0, 0.0694, 0.25], ["Zr", "4e", 0, 0.4273, 0.25], ["Zr", "4e", 0, 0.749, 0.25], ["C", "8f", 0.2459, 0.0817, 0.0006]]}}, "values": {"formation_energy_eV_per_atom": -0.846, "energy_above_hull_meV_per_atom": 54, "cohesive_energy_eV_per_atom": 7.44, "band_gap_eV": 0.0, "states_at_fermi_level_per_eV_per_atom": 0.45, "unenhanced_sommerfeld_coefficient_mJ_per_K2_per_mol_of_atoms": 1.07, "density_g_per_cm3": 8.26, "volume_Å3_per_atom": 15.48, "magnetic_order": "none", "formation_energy_with_spin_orbit_eV_per_atom": -0.847, "band_gap_with_spin_orbit_eV": 0.0, "states_at_fermi_level_with_spin_orbit_per_eV_per_atom": 0.45, "dimensions_of_bonding": 3, "is_polar": false, "nearest_neighbours_Å": {"Hf–C": 2.24, "Zr–C": 2.27}, "neighbours": {"Hf": "4 C (2 at 2.24 and 2 at 2.31 Å), 2 Hf at 3.18 Å and 10 Zr at 3.19 to 3.58 Å", "Zr1": "4 C (2 at 2.27 and 2 at 2.35 Å), 5 Hf (2 at 3.19, 2 at 3.33 and 1 at 3.58 Å) and 7 Zr at 3.20 to 3.37 Å", "Zr2": "4 C at 2.37 Å, 5 Hf (1 at 3.19, 2 at 3.38 and 2 at 3.39 Å) and 7 Zr at 3.21 to 3.37 Å", "C": "2 Hf at 2.24 and 2.31 Å and 4 Zr (1 at 2.27, 1 at 2.35 and 2 at 2.37 Å)"}, "lowest_mixture_of_other_formulas": [{"formula": "Zr3C2", "space_group": "Fddd", "share_of_atoms": 0.667, "formation_energy_eV_per_atom": -0.885, "structure_is_from": "OQMD"}, {"formula": "Hf3C2", "space_group": "Fddd", "share_of_atoms": 0.333, "formation_energy_eV_per_atom": -0.929, "structure_is_from": "Alexandria"}], "energy_above_that_mixture_meV_per_atom": 54}, "notes_on_the_results": {"notes": ["Through its 4 C, Hf shares edges with 2 Hf and 3 Zr, and corners with 10 Zr. Through its 4 C, Zr1 shares edges with 2 Hf and 3 Zr, and corners with 4 Hf and 6 Zr (Zr–C–Zr 91 to 177°). Through its 4 C, Zr2 shares edges with 1 Hf and 3 Zr, and corners with 6 Hf and 6 Zr (Zr–C–Zr 91 to 177°).", "No lower state came from starting with parallel or opposed spins."]}, "run_times": {"relaxation_and_ground_state": ["The learned potential PET-MAD, first guess at the structure, which DFT may not use (10 atoms): 9 s on 4 vCPUs (Intel Xeon).", "r²SCAN single point, 3 runs (10 atoms): from 14 s (6×6×6 k-mesh, light settings) to 17 s (4×4×4 k-mesh, spin-polarised) on 4 vCPUs (AMD EPYC), summing to 46 s.", "r²SCAN single point, 9 runs: from 8 s (10 atoms, 6×6×6 k-mesh, spin-polarised, light settings) to 24 s (20 atoms, 108 k-points, spin-polarised, light settings) on 16 vCPUs (AMD EPYC), summing to 2.3 min.", "r²SCAN relaxation (10 atoms, 294 k-points, 5 steps): 12 s on 16 vCPUs (AMD EPYC).", "r²SCAN single point with band energies (10 atoms, 288 k-points, bands at 454 k-points): 19 s on 16 vCPUs (AMD EPYC).", "r²SCAN single point with density of states (10 atoms, 5×5×5 k-mesh, 10×10×10 k-mesh for the density of states): 9 s on 16 vCPUs (AMD EPYC).", "r²SCAN+SOC single point with density of states (10 atoms, 5×5×5 k-mesh, 10×10×10 k-mesh for the density of states): 37 s on 16 vCPUs (AMD EPYC).", "Together these used 60 vCPU-minutes."]}}